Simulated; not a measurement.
{"defect": "a vacancy of O", "passivant": "2 H", "place": "1.4 Å into the amorphous SiO₂ from interface 1, Si(001) under SiO₂", "stack": "SiO₂ on Si(001) (model 2)", "series": ["the passivants of one O vacancy (at O191, a vacancy of O) in a stack of SiO₂ on Si(001) (model 2), by the passivant", "2 H at the O vacancy of amorphous SiO₂ in a stack of SiO₂ on Si(001) (model 2), by its depth at interface 1, Si(001) under SiO₂"], "model": "The clean cell has 257 atoms and is 12.2 × 12.2 Å in the plane. It repeats 18 Å of Si and 12 Å of amorphous SiO₂, with no vacuum. In the plane the Si has r²SCAN's lattice constant (a = 5.444 Å). The film is one small, fully bonded network of about 2.2 g/cm³, which stands in for the glass. The channel's atoms with one, two and three bonds to O number 5, 4 and 3 at interface 1, and 3, 4 and 5 at interface 2. The cell is one of 48 networks that were annealed by switching bonds under a model of springs, with six H atoms on chosen sorts of site. The learned potential PET-MAD relaxed the lowest, and r²SCAN chose among eight for a low energy, a clean gap, a small field in the channel and a usual density. The cell was aged until 47 anneals and pushes with PET-MAD proposed nothing that r²SCAN put 0.01 eV lower. r²SCAN then relaxed its atoms and its period. A real interface has many local structures, and this is only one.", "method": "Plane-wave PAW DFT in our DFT code, with waves that fade out about a cutoff of 510 eV and end at 561, the one k-point (¼, ¼, ¼) and 0.01 eV of Gaussian smearing. The meta-GGA r²SCAN and the screened hybrid HSE06 each relaxed all the atoms, at a fixed lattice. The learned potential PET-MAD, which knows no charge, relaxed 48 starts of the bare defect and 54 with the passivant, and proposed their forms. Rough neutral single points, and then the relaxed states' orbitals, suggested which charges could be stable with the Fermi level between about -1.6 and 2.7 eV on HSE06's scale below. No charge past ±4 was tried, nor past ±2 in a cell that differs from the clean one only by an O atom or an added H. r²SCAN relaxed the likeliest forms, and any that were built by rule, with the charge +2, +1 or 0 when bare and +2, +1 or 0 with the passivant. In each charge that the bare defect or the passivated one held, it also relaxed any new form among the lowest two that another learned potential found from those forms and 32 or more distortions. For the bare and the passivated defect that search had two rounds, whose starts and forms are counted together, repeats included. The second had more and other distortions, and handed up to twice as many forms to r²SCAN. HSE06 relaxed the lowest of them, and further starts. Each charge's lowest state was then solved again with a free spin and a search for lower electronic states. A charge counts only if it stays at the defect, and its periodic images are removed by this study's own solution of Komsa and Pasquarello's model for layered dielectrics. The single points are only of the charges that HSE06 holds. So small a cell can't show a shallow level. A layer's band edges are calculated apart, in the same functional on a k-mesh, and lined up by the potential at its inner atoms. They are the bulk material's, and lack a thin layer's confinement, though a monolayer's are those of the lone sheet. A crystal's have r²SCAN's shift from spin–orbit coupling, which nothing else has, and a glass's lie in the tails of its bands. No energy has vibrations or temperature.", "known_errors": "Against 10 measured activation energies of H₂'s reaction with dangling bonds and of the H's loss, with zero-point terms, HSE06 was 0.35 eV off on average (16% of their size). That missed our marks, but beat predicting no change between like cases. The others' mean misses were: HISS 0.36 eV (17%), r²SCAN 0.39 eV (18%). At the Si and Ge of a channel, its barriers counted from H₂ in the gas were on average 0.33 eV too low (21%), and its energies to free an H atom 0.48 eV too high (18%). Some of the measured barriers count from H₂ dissolved in the oxide, which could move that first error by 0.1 eV (6%) either way. Those are all in Si, SiGe, SiC or SiO₂, and no other material's, passivant's or step's energy was checked. r²SCAN's anharmonic X–H stretches were on average 2.6% from 12 measured ones, some of them on free surfaces. That failed our check, as it did no better between like cases than predicting no change. Against 10 measured levels of dangling bonds at Si and SiC under SiO₂, HSE06 was 0.58 eV off on average (28% of the gap). That failed our check, as it did no better between like cases than predicting no change. On Si its +1/0 levels were on average 0.31 eV too low (28%), and its 0/−1 levels 0.13 eV too high (12%). On SiC those of a C adatom over a second-layer C, which may not be the measured centre, were 2.01 eV too high (62%). Against 46 measured levels of main-group defects in bulk crystals, placed in the middle of such stacks' channels, HSE06 gave a value for 43, and was 0.13 eV off on average (7% of the gap). That missed our marks, but beat predicting no change between like cases. Against 24 measured levels of transition metals placed likewise, HSE06 was 0.18 eV off on average (13% of the gap). That passed our check. Against 9 measured levels in insulators, which are less surely assigned, HSE06 gave a value for 7, and was 0.54 eV off on average (8% of the insulator's calculated gap), mostly too low. That missed our marks, but beat predicting no change between like cases. Against 36 measured valence offsets at insulators, HSE06 was 0.73 eV off on average (36% of their size), mostly too low. That missed our marks, but beat predicting no change between like cases. HSE06's isotropic hyperfine couplings were a median of 22% from 9 measured ones. That missed our marks, but beat predicting no change between like cases. This stack's HSE06 barrier for holes from Si into amorphous SiO₂, as a mean over its interfaces, is 0.73 eV (16%) under the median of 4 laboratories' measurements. This stack's HSE06 barrier for electrons from the valence edge of Si into amorphous SiO₂, as a mean over its interfaces, is 0.51 eV (12%) under the median of 2 laboratories' measurements. A 4×4 k-mesh moved r²SCAN's formation energies of seven defects by up to 0.03 eV (about 1%) in a stack on Si that is 12 Å wide, and a Si vacancy's by 0.18 eV (about 5%) in one of 11 Å. The search for forms had one round unless the method says two, and it can miss a lower one, above all in a glass. After one round, a harder search put some charge over 0.1 eV lower in r²SCAN in 18 of 70 random defects, by 0.55 eV on average (19% of those formation energies) and up to 1.3. After two, a third round did so in 8 of 50 others, by 0.47 eV on average (23% of those formation energies) and up to 1.0. A state with fewer than two unpaired electrons had our DFT code's light search for lower electronic states, and its standard one lowered none of 180 such states. In 139 defects, VASP's r²SCAN levels on the same structures differed by 0.02 eV on average (0.8% of the first layer's HSE06 gap). In 73 cases drawn at random, a wider search from another seed found a passivated form over 0.1 eV lower in r²SCAN for 21, by up to 3.44 eV (74% of its binding energy). In 69 cases, VASP's r²SCAN binding energy on the same structures differed by 0.03 eV on average (0.5%).", "notes": ["In HSE06's charge +2 the passivant has left the vacancy's neighbours, and bonds only to O221 and O190. That charge's energies and levels are those of the open vacancy with the passivant beside it.", "In HSE06's charge +1 the passivant has left the vacancy's neighbours, and bonds only to O221 and O190. That charge's energies and levels are those of the open vacancy with the passivant beside it.", "The lone interstitial: In HSE06's charge +1 it brings the new bond O222–H258. In HSE06's charge −1 it brings the new bond Si174–H258.", "Bare: Other charges were tried only in r²SCAN, which gave none that HSE06 took up. This cell can't show a shallow level.", "Bare: The defect may have further levels in its own layer's wider gap, since a charge whose orbital lies in the bands of Si can't be kept on it here.", "With the passivant: The defect may have further levels in its own layer's wider gap, since a charge whose orbital lies in the bands of Si can't be kept on it here.", "With the passivant: At a level outside the gap of Si, one of the two charges would in time give its carrier to those bands. It stays at the defect here, since this thin cell's gap is wider or its own atoms hold it."], "conventions": "Edges, levels and orbitals count from each functional's own valence edge of Si, where that layer comes nearest to the bare defect, though a lone interstitial inside that layer counts from the edge at its own place. A built-in field makes that edge vary with depth, which moves any energy that changes the charge. A binding energy is what it takes to remove the passivant, and a reaction energy is negative where passivation gives energy off. An energy at an edge or at mid-gap has the Fermi level there in Si, and each defect in its lowest held charge. Atoms keep their numbers in the clean stack, added ones follow those, and z runs across the layers. Each near atom is at its periodic image nearest the defect, so a bond may cross the cell's edge. An IAO charge is an atom's charge in our DFT code's intrinsic atomic orbitals.", "band_edges_eV": {"HSE06": {"Si": {"valence": 0.0, "conduction": 1.13}, "amorphous SiO₂": {"valence": -3.77, "conduction": 3.71}}, "HISS": {"Si": {"valence": 0.0, "conduction": 1.41}, "amorphous SiO₂": {"valence": -4.25, "conduction": 4.29}}, "TASK": {"Si": {"valence": 0.0, "conduction": 1.0}, "amorphous SiO₂": {"valence": -3.49, "conduction": 5.0}}, "r²SCAN": {"Si": {"valence": 0.0, "conduction": 0.76}, "amorphous SiO₂": {"valence": -3.17, "conduction": 3.2}}, "G₀W₀ from HSE06, in the bulk crystal, on HSE06's scale, with no like correction to the defect's levels": {"known_error": "G₀W₀'s edges aren't shown to be better than the hybrids'. It has no vertex terms or vibrations, its gap of Si is 1.41 eV, or 26% over the 1.12 measured at room temperature, and a start from r²SCAN made seven crystals' gaps 6 to 15% narrower.", "Si": {"valence": -0.55, "conduction": 0.86}}}, "binding_energy_eV": {"against 2 free H atoms": {"with both in charge 0": {"HSE06": 5.03, "HISS": 5.2, "r²SCAN": 5.2}, "at the valence edge": {"HSE06": 5.03, "HISS": 5.2, "r²SCAN": 5.2}, "at mid-gap": {"HSE06": 5.03, "HISS": 5.2, "r²SCAN": 5.2}, "at the conduction edge": {"HSE06": 5.03, "HISS": 5.2, "r²SCAN": 5.2}}, "against 2 separate atoms of interstitial H, as found at one place 5.3 Å into the amorphous SiO₂": {"at the valence edge, where HSE06 gives that the charge +1": {"HSE06": 2.27, "r²SCAN": 2.94}, "at mid-gap, where HSE06 gives that the charge +1": {"HSE06": 3.39, "r²SCAN": 3.69}, "at the conduction edge, where HSE06 gives that the charge −1": {"HSE06": 3.65, "r²SCAN": 3.68}}}, "reaction_energy_at_mid-gap_eV": {"exchanging atoms with H₂ molecules": {"HSE06": -0.5, "HISS": -0.68, "r²SCAN": -0.53}}, "effect on the gap of Si": {"bare, it is neutral across the gap; with the passivant, it is neutral across the gap": ["HSE06", "HISS", "TASK", "r²SCAN"]}, "lowest_held_charges_as_the_Fermi_level_rises_through_that_gap": {"bare": {"HSE06": ["0"], "HISS": ["0"], "TASK": ["0"], "r²SCAN": ["0"]}, "passivated": {"HSE06": ["0"], "HISS": ["0"], "TASK": ["0"], "r²SCAN": ["0"]}}, "charge_transition_levels_eV": {"bare": "No deep level was found.", "passivated": {"+2/+1, which are never the lowest together in HSE06": {"HSE06": 0.61, "HISS": 0.81, "TASK": 0.14, "r²SCAN": 0.27}, "+2/0": {"HSE06": -1.3, "HISS": -1.27, "TASK": -1.94, "r²SCAN": -1.64}, "+1/0, which are never the lowest together in HSE06": {"HSE06": -3.22, "HISS": -3.35, "TASK": -4.03, "r²SCAN": -3.55}}}, "agreement_of_the_functionals": {"spread_of_the_binding_energy_at_mid-gap": "0.17 eV, or 3% of HSE06's binding energy", "all_give_the_reaction_with_the_elements_one_sign": true}, "bare_at_mid-gap_in_HSE06": [{"charge": "0", "net_spin_moment_mu_B": 0, "atoms": [{"atom": "Si154", "bonds_angstrom": {"O235": 1.618, "O189": 1.621, "O201": 1.621, "Si131": 2.437}, "bond_angles_degrees": [105.1, 105.4, 105.7, 110.4, 111.3, 118.7], "iao_charge": 1.48, "iao_charge_in_the_clean_stack": 1.85}, {"atom": "Si131", "bonds_angstrom": {"O221": 1.657, "Si128": 2.328, "Si154": 2.437, "Si123": 2.472}, "bond_angles_degrees": [98.9, 105.0, 106.8, 109.1, 117.3, 118.9], "iao_charge": 0.44, "iao_charge_in_the_clean_stack": 1.05}], "distances_across_the_defect_angstrom": {"Si154–Si131": 2.44}, "new_bonds_angstrom": {"Si131–Si154": 2.44}, "largest_move_of_a_host_atom_angstrom": {"within 5 Å": 0.58, "beyond": 0.22}, "included_correction_for_periodic_images_eV": 0.0}], "passivated_in_HSE06": [{"charge": "+2", "net_spin_moment_mu_B": 0, "atoms": [{"atom": "H258", "bonds_angstrom": {"O221": 0.968}, "iao_charge": 0.45}, {"atom": "H259", "bonds_angstrom": {"O190": 0.989}, "iao_charge": 0.41}, {"atom": "Si154", "bonds_angstrom": {"O189": 1.598, "O235": 1.604, "O201": 1.63, "Si131": 2.447}, "bond_angles_degrees": [105.1, 105.9, 109.0, 109.4, 110.6, 116.7], "iao_charge": 1.5, "iao_charge_in_the_clean_stack": 1.85}, {"atom": "Si131", "bonds_angstrom": {"O221": 1.832, "Si128": 2.321, "Si154": 2.447, "Si123": 2.462}, "bond_angles_degrees": [98.5, 98.9, 103.1, 110.6, 120.3, 123.8], "iao_charge": 0.27, "iao_charge_in_the_clean_stack": 1.05}], "distances_across_the_defect_angstrom": {"Si154–Si131": 2.45}, "new_bonds_angstrom": {"Si131–Si154": 2.45, "O190–H259": 0.99, "O221–H258": 0.97}, "largest_move_of_a_host_atom_angstrom": {"within 5 Å": 0.55, "beyond": 0.41}, "localised_orbitals": [{"eV": 0.92, "spin": "both", "filling": 0.0, "share_on_the_near_atoms": 0.46, "largest_shares": {"Si131": 0.17, "Si123": 0.05, "Si147": 0.04, "O221": 0.04}}], "included_correction_for_periodic_images_eV": 0.46}, {"charge": "+1", "net_spin_moment_mu_B": 1, "atoms": [{"atom": "H258", "bonds_angstrom": {"O221": 0.961}, "iao_charge": 0.42}, {"atom": "H259", "bonds_angstrom": {"O190": 0.991}, "iao_charge": 0.41}, {"atom": "Si154", "bonds_angstrom": {"O189": 1.61, "O235": 1.621, "O201": 1.639, "Si131": 2.381}, "bond_angles_degrees": [104.6, 104.6, 105.1, 108.0, 110.8, 123.5], "iao_charge": 1.49, "iao_charge_in_the_clean_stack": 1.85}, {"atom": "Si131", "bonds_angstrom": {"Si128": 2.306, "Si154": 2.381, "Si123": 2.382}, "bond_angles_degrees": [103.3, 124.1, 132.4], "iao_charge": -0.16, "iao_charge_in_the_clean_stack": 1.05}, {"atom": "O221", "bonds_angstrom": {"H258": 0.961, "Si122": 1.649}, "bond_angles_degrees": [115.4], "iao_charge": -0.85, "iao_charge_in_the_clean_stack": -0.9}], "distances_across_the_defect_angstrom": {"Si154–Si131": 2.38}, "new_bonds_angstrom": {"Si131–Si154": 2.38, "O190–H259": 0.99, "O221–H258": 0.96}, "broken_bonds_angstrom": {"Si131–O221": 2.69}, "largest_move_of_a_host_atom_angstrom": {"within 5 Å": 0.8, "beyond": 0.2}, "hirshfeld_spins": {"Si131": 0.52}, "hyperfine_couplings_MHz": [{"atom": "Si131", "isotope": "Si-29", "isotropic": -103.2, "principal_values": [-242.6, -35.0, -32.1]}, {"atom": "O221", "isotope": "O-17", "isotropic": -65.7, "principal_values": [-74.5, -61.4, -61.3]}, {"atom": "Si123", "isotope": "Si-29", "isotropic": 18.7, "principal_values": [16.5, 18.3, 21.5]}, {"atom": "Si147", "isotope": "Si-29", "isotropic": -12.0, "principal_values": [-12.9, -12.1, -10.9]}], "localised_orbitals": [{"eV": -0.34, "spin": "up", "filling": 1.0, "share_on_the_near_atoms": 0.6, "largest_shares": {"Si131": 0.38}}, {"eV": 1.09, "spin": "down", "filling": 0.0, "share_on_the_near_atoms": 0.55, "largest_shares": {"Si131": 0.31}}], "included_correction_for_periodic_images_eV": 0.14}, {"charge": "0", "net_spin_moment_mu_B": 0, "atoms": [{"atom": "H258", "bonds_angstrom": {"Si131": 1.467}, "iao_charge": -0.11}, {"atom": "H259", "bonds_angstrom": {"Si154": 1.46}, "iao_charge": -0.19}, {"atom": "Si154", "bonds_angstrom": {"H259": 1.46, "O235": 1.61, "O201": 1.614, "O189": 1.622}, "bond_angles_degrees": [106.5, 107.0, 108.6, 109.9, 112.1, 112.8], "iao_charge": 1.58, "iao_charge_in_the_clean_stack": 1.85}, {"atom": "Si131", "bonds_angstrom": {"H258": 1.467, "O221": 1.649, "Si128": 2.312, "Si123": 2.387}, "bond_angles_degrees": [106.7, 106.9, 107.3, 109.5, 113.3, 113.3], "iao_charge": 0.66, "iao_charge_in_the_clean_stack": 1.05}], "distances_across_the_defect_angstrom": {"Si154–Si131": 4.24}, "new_bonds_angstrom": {"Si131–H258": 1.47, "Si154–H259": 1.46}, "largest_move_of_a_host_atom_angstrom": {"within 5 Å": 0.98, "beyond": 0.12}, "included_correction_for_periodic_images_eV": 0.0, "near_atoms_angstrom": {"Si154": [-0.63, 0.0, 1.16], "O201": [0.56, -1.02, 0.75], "H258": [0.83, 0.23, -1.19], "O189": [-1.54, 0.45, -0.1], "O235": [0.07, 1.33, 1.73], "H259": [-1.47, -0.65, 2.17], "Si7": [1.0, -2.5, 0.31], "Si131": [1.69, 0.46, -2.35], "O190": [0.13, -2.96, -0.98], "Si161": [-3.04, 0.74, -0.61], "O200": [-2.27, -2.41, -0.14], "O219": [2.58, -2.5, -0.03], "O221": [3.09, 1.12, -1.79], "Si140": [-3.8, -2.03, 0.22], "Si123": [2.01, -1.59, -3.53], "Si128": [0.8, 1.97, -3.86], "O230": [-2.44, 0.77, 4.04], "H141": [-4.01, -2.2, 1.66], "O240": [-1.28, -3.88, 3.02], "O194": [-2.32, -1.9, 4.45], "Si176": [-3.15, -0.53, 4.69]}}], "hydrogen's_vibrations_in_r²SCAN": {"charge": "0", "stretches_with_only_that_bond's_atoms_moving_per_cm": [{"bond": "Si154–H259", "length_angstrom": 1.46, "with_H": {"harmonic": 2353, "anharmonic_fundamental": 2294}, "with_D": {"harmonic": 1693, "anharmonic_fundamental": 1662}}], "harmonic_modes_of_its_H_with_all_other_atoms_held_per_cm": [597, 727, 832, 859, 2300, 2317], "their_zero_point_energy_eV": {"H": 0.473, "D": 0.335}}, "higher_forms_with_the_passivant": {"charge +2": {"r²SCAN": [{"eV_higher": 0.23, "net_spin_moment_mu_B": 0, "new_bonds_angstrom": {"Si131–Si154": 2.46, "O221–H259": 0.97, "O235–H258": 0.98}}, {"eV_higher": 0.51, "net_spin_moment_mu_B": 0, "new_bonds_angstrom": {"Si131–Si154": 2.46, "O200–H258": 1.0, "O201–H259": 0.97}}, {"eV_higher": 0.92, "net_spin_moment_mu_B": 0, "new_bonds_angstrom": {"Si131–Si154": 2.46, "O201–H258": 0.98, "O235–H259": 0.97}}]}, "charge 0": {"r²SCAN": [{"eV_higher": 0.39, "net_spin_moment_mu_B": 0, "new_bonds_angstrom": {"Si131–H259": 1.47, "Si154–H258": 1.46}}, {"eV_higher": 1.73, "net_spin_moment_mu_B": 0, "new_bonds_angstrom": {"Si122–Si131": 2.45, "Si154–H259": 1.46, "O221–H258": 0.96}, "broken_bonds_angstrom": {"Si122–O221": 3.33}}, {"eV_higher": 4.0, "net_spin_moment_mu_B": 0, "new_bonds_angstrom": {"Si131–Si154": 2.37, "O190–H259": 1.0, "O221–H258": 0.96}, "broken_bonds_angstrom": {"Si131–O221": 3.25}}]}}, "run_times": ["r²SCAN relaxation in our DFT code, 41 runs (256 to 258 atoms): 65 to 617 s each on 16 vCPUs (AMD EPYC, AMD EPYC 9755, Intel Xeon).", "search of the defect's forms with the learned potential PET-MAD, 6 runs (256 to 258 atoms): 255 to 517 s each on 16 vCPUs (AMD EPYC, Intel Xeon).", "r²SCAN single point with a search for lower states in our DFT code, 5 runs (256 to 258 atoms): 112 to 580 s each on 16 vCPUs (AMD EPYC, Intel Xeon).", "r²SCAN rough single points on the proposed forms in our DFT code, 13 runs (256 to 258 atoms): 55 to 275 s each on 16 vCPUs (AMD EPYC, AMD EPYC 9755, Intel Xeon).", "relaxations with a learned potential, and not DFT, 11 runs (256 to 258 atoms): 5 to 11 s each on one shared H100.", "HSE06 relaxation in our DFT code (257 atoms): 22 s on one H200.", "HSE06 single point with a search for lower states in our DFT code, 2 runs (256 to 257 atoms): 31 to 37 s each on one H200.", "HSE06 relaxation in our DFT code, 4 runs (256 to 258 atoms): 273 to 689 s each on 16 vCPUs (AMD EPYC, Intel Xeon).", "HISS single point with a search for lower states in our DFT code, 2 runs (256 to 257 atoms): 45 to 46 s each on one H200.", "TASK single point with a search for lower states in our DFT code, 2 runs (256 to 257 atoms): 122 to 128 s each on 16 vCPUs (AMD EPYC).", "r²SCAN relaxation in our DFT code, 18 runs (257 to 258 atoms): 10 to 19 s each on one H100.", "r²SCAN single point with a search for lower states in our DFT code, 3 runs (258 atoms): 11 to 13 s each on one H100.", "HSE06 relaxation in our DFT code, 3 runs (258 atoms): 18 to 26 s each on one H100.", "HSE06 single point with a search for lower states in our DFT code, 3 runs (258 atoms): 34 to 37 s each on one H100.", "HISS single point with a search for lower states in our DFT code, 3 runs (258 atoms): 48 to 50 s each on one H100.", "TASK single point with a search for lower states in our DFT code, 3 runs (258 atoms): 12 to 14 s each on one H100.", "r²SCAN displacements of hydrogen in our DFT code (258 atoms): 811 s on 16 vCPUs (AMD EPYC 9755).", "HSE06 single point with a search for lower states in our DFT code, 3 runs (258 atoms): 560 to 1,209 s each on 32 vCPUs (AMD EPYC, Intel Xeon)."]}